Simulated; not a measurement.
{"formula": "V5Cr3", "space_group": "P4/mmm", "property": "optical response and colour of a metal", "method": {"name": "r²SCAN", "program": "dft", "known_error": "In our tests on 21 metals, its reflectance near 633 nm missed the measured one by 4 percentage points in the median, but by 19 to 28 in copper, TiN and AuAl₂, and in an earlier test by 38 in VN."}, "notes": ["The spectrum is that of independent particles, without local fields or spin–orbit coupling. The free electrons' damping isn't calculated, but taken as 0.1 eV. The transitions between bands are smeared by 0.1 eV, and their lifetimes, which would smooth peaks and dips, are left out.", "A reflectance is a flat surface's at normal incidence, and the colour is that of its mirror reflection in daylight. They and ε are means over polarisations. The film is free-standing and has that mean ε, and the sunlight is AM1.5G. The sphere is far smaller than the wavelength, and a value for a range is a mean over photon energy.", "These are the figures of the magnetic order that is given, and can change much with that order. The plasma energy and colour can be far off if the moments are false.", "The lowest plasmon is taken as the first energy at which ε₁ rises through zero with an ε₂ under 2, or under 5 if that zero is sharp. The strongest peak of energy loss can lie far higher. Over 8 eV ε₁ often grazes zero, so the plasmon can be many eV wide, and another zero could have counted. Its energy hasn't been tested against measurement.", "The remaining notes are on the crystal's structure and ground state.", "r²SCAN puts the magnetic metals Cr, Fe and Co too low in energy beside many of their compounds, so one that has been made can seem unstable, most of all where that element is among its competing phases.", "r²SCAN can give a metal moments that are too large, or that the real one lacks, and can choose the wrong order."], "values": {"unscreened_plasma_energy_of_free_electrons_eV": 6.28, "least_unscreened_plasma_energy_over_polarisations_eV": 5.39, "polarisation_of_plasmon_and_onset": "across c", "lowest_plasmon_eV": 10.67, "interband_onset_eV": null, "reflectance_percent": {"450 nm": 56, "550 nm": 58, "633 nm": 56, "650 nm": 56}, "permittivity_at_633_nm": {"ε1": 6.9, "ε2": 29}, "interband_ε2": {"0.5 eV": 33, "0.75 eV": 15, "1 eV": 17, "1.25 eV": 23, "1.5 eV": 28, "2 eV": 28, "3 eV": 27, "5 eV": 8.6}, "colour_CIELAB": {"L*": 80, "a*": -2, "b*": 1, "C*": 2}, "sunlight_absorbed_by_an_opaque_piece_percent": 39, "daylight_through_a_10_nm_film_percent": 14, "width_of_hyperbolic_range_eV": 0.0, "absorption_of_a_small_sphere_in_water_um2_per_um3": {"400 to 700 nm": 8.6, "700 to 1350 nm": 4.9}, "mean_interband_ε2_from_800_to_2500_nm": 21}, "structure": {"cell": {"a": 2.926, "c": 11.807}, "sites": [["V", "1a", 0, 0, 0], ["V", "2g", 0, 0, 0.2452], ["V", "2h", 0.5, 0.5, 0.3784], ["Cr", "1b", 0, 0, 0.5], ["Cr", "2h", 0.5, 0.5, 0.1249]], "relaxed_in": "r²SCAN", "starting_structure": "a calculated one from the Open Quantum Materials Database"}, "ground_state": {"method": "r²SCAN", "program": "dft", "energy_above_hull_meV_per_atom": 20, "magnetic_order": "ferrimagnetic"}, "notes_on_the_results": {"notes": ["The free electrons' plasma energy is 6.28 eV (6.7 across c and 5.4 along c). The plasmon is given for light polarised across c, where the crystal conducts best. That polarisation's ε₁ first rises through zero at 1.17 eV, but with an ε₂ of 21 that is too damped to count as a plasmon. The lowest zero that is sharp, or has little loss, is the plasmon at 10.67 eV.", "Up to 8 eV, the mean ε₂ of the transitions between bands has local peaks of 31 at 3.5 eV and 6.1 at 7.3 eV. For light polarised across c, the ε₂ of the transitions between bands is already over 1 at 0.3 eV, the lowest energy that is looked at, so no onset is given. A clear window, in which it stays under 1 just above the plasmon, is looked for only where the plasmon lies under 5 eV.", "The absorption of a small sphere of it in water has no strong, clear peak between 0.5 and 5 eV, but rises to 29 μm² per μm³ by 5 eV. The sphere's plasmon needs ε₁ near −3.5 and a small ε₂.", "From 1.17 eV to 1.23 eV, ε₁ is negative for one polarisation and positive for another. But to count as hyperbolic it has to be larger in size than ε₂ in both, and no such range is 0.05 eV wide. Within that stretch it comes nearest at 1.19 eV, where ε is 1.4 + 21i across c and −1.8 + 28i along c."]}, "run_times": {"this_property": ["r²SCAN single point with independent-particle optics (8 atoms, 864 k-points, 73 empty bands, spin-polarised): 21 min on 4 vCPUs (AMD EPYC)."]}}